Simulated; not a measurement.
{"formula": "BaCa2In6O12", "space_group": "P-6", "property": "electric field gradients and quadrupole couplings", "method": {"name": "r²SCAN", "program": "dft", "known_error": "In our tests on 74 crystals, 83 quadrupole couplings of various elements lay typically 10% from the measured ones, and within 25% four times in five, though small ones can be far off."}, "notes": ["The gradients are for atoms at rest. Vzz is the tensor's principal value of largest size. A coupling is the size of eQVzz/h, for the isotope's tabulated quadrupole moment Q (Stone, IAEA, INDC(NDS)-0833, 2021). A site's number counts its element's sites in the structure's order.", "Spin–orbit coupling is left out, which can move the gradients at and beside In. In our tests it moved some heavy elements' by next to nothing, and Bi's in Bi₂Se₃ by over half.", "The remaining notes are on the crystal's structure and ground state.", "The gap in r²SCAN is typically 20 to 30% too narrow, by our tests."], "caution": "Some of these results are doubtful; see the notes after them.", "values": {"sites": {"Ba": {"Vzz_1e21_V_per_m2": 31.2, "asymmetry": 0.0, "isotope": "137Ba", "quadrupole_coupling_size_MHz": 178, "highest_NQR_line_MHz": 89.1}, "Ca1": {"Vzz_1e21_V_per_m2": -3.56, "asymmetry": 0.0, "isotope": "43Ca", "quadrupole_coupling_size_MHz": 3.51, "highest_NQR_line_MHz": 0.752}, "Ca2": {"Vzz_1e21_V_per_m2": -4.56, "asymmetry": 0.0, "isotope": "43Ca", "quadrupole_coupling_size_MHz": 4.5, "highest_NQR_line_MHz": 0.965}, "In1": {"Vzz_1e21_V_per_m2": 4.1, "asymmetry": 0.88, "Vzz_axis": "at right angles to c", "isotope": "115In", "quadrupole_coupling_size_MHz": 76.4, "highest_NQR_line_MHz": 11.9}, "In2": {"Vzz_1e21_V_per_m2": 4.43, "asymmetry": 0.14, "Vzz_axis": "at right angles to c", "isotope": "115In", "quadrupole_coupling_size_MHz": 82.7, "highest_NQR_line_MHz": 13.8}, "O1": {"Vzz_1e21_V_per_m2": -5.22, "asymmetry": 0.37, "isotope": "17O", "quadrupole_coupling_size_MHz": 3.23, "highest_NQR_line_MHz": 0.945}, "O2": {"Vzz_1e21_V_per_m2": -3.45, "asymmetry": 0.43, "isotope": "17O", "quadrupole_coupling_size_MHz": 2.14, "highest_NQR_line_MHz": 0.62}, "O3": {"Vzz_1e21_V_per_m2": -2.48, "asymmetry": 0.15, "isotope": "17O", "quadrupole_coupling_size_MHz": 1.54, "highest_NQR_line_MHz": 0.459}, "O4": {"Vzz_1e21_V_per_m2": -3.27, "asymmetry": 0.41, "isotope": "17O", "quadrupole_coupling_size_MHz": 2.02, "highest_NQR_line_MHz": 0.588}}}, "structure": {"cell": {"a": 9.907, "c": 3.249}, "sites": [["Ba", "1a", 0, 0, 0], ["Ca", "1c", "1/3", "2/3", 0], ["Ca", "1f", "2/3", "1/3", 0.5], ["In", "3j", 0.005, 0.3531, 0], ["In", "3k", 0.3525, 0.3482, 0.5], ["O", "3j", 0.1126, 0.8019, 0], ["O", "3j", 0.5316, 0.3975, 0], ["O", "3k", 0.1304, 0.5285, 0.5], ["O", "3k", 0.2859, 0.1017, 0.5]], "relaxed_in": "r²SCAN", "starting_structure": "a calculated one from the Materials Project"}, "ground_state": {"method": "r²SCAN", "program": "dft", "energy_above_hull_meV_per_atom": 0, "magnetic_order": "none"}, "notes_on_the_results": {"notes": ["By Löwdin's projections, In1's p orbital along the axis of Vzz holds 0.40 electrons, and the two across it 0.40 each on average; In2's p orbital along the axis of Vzz holds 0.40 electrons, and the two across it 0.40 each on average. These counts move charge from anions to cations, so they compare only between sites with like neighbours, and to about 0.03 electron. In our tests an imbalance of under 0.2 electron followed the gradient poorly.", "Where the asymmetry is near 1, Vzz's sign and axis say little.", "The remaining notes are on the crystal's structure and ground state.", "The crystal's relaxation began in space group P3 with 21 atoms in the primitive cell, and ended within 0.03 Å of the higher symmetry of space group P-6."]}, "run_times": {"this_property": ["r²SCAN single point with electric field gradients (21 atoms, 192 k-points): 29 s on 4 vCPUs (AMD EPYC).", "r²SCAN single point (21 atoms, 192 k-points): 45 s on 4 vCPUs (AMD EPYC).", "Together these used 4.9 vCPU-minutes."]}}